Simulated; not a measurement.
{"formula": "Pd5Ga3", "space_group": "Pbam", "property": "surface energy and work function", "of": {"face": "(2 0 1)", "termination": "PdGa, with Pd at 0.16 Å beneath it as cut"}, "method": {"name": "r²SCAN on a slab", "program": "dft", "known_error": "In our r²SCAN tests, work functions were 0.2 eV too low on average and up to 0.7 (37 faces of 16 crystals), and five elements' mean surface energies within 21% of measurement; compounds' are untested."}, "notes": ["The surface stress is rough: in our test on one face of a metal, it went from 0.8 to 1.9 N/m with the mesh and the thickness.", "The cut breaks 27.2 Pd–Ga (2.52 to 2.96 Å) and 17.5 Pd–Pd (2.76 to 3.02 Å) bonds per nm², for the two new faces together.", "The slab is bare and stoichiometric. A learned potential (PET-OMat) chose its cut and starting positions, from which r²SCAN relaxed it. A reconstruction may have been missed, and no other thickness was tried."], "caution": "The crystal's structure or ground state is in some doubt; see the notes after the results.", "values": {"surface_energy_J_per_m2": 1.25, "work_function_eV": 4.79, "tensile_surface_stress_averaged_over_directions_N_per_m": 2.7, "outer_atoms_move_out_from_slab_middle_A": {"Pd": -0.1, "Ga": -0.01}}, "structure": {"cell": {"a": 5.463, "b": 10.586, "c": 4.029}, "sites": [["Pd", "2a", 0, 0, 0], ["Pd", "4g", 0.0987, 0.2688, 0], ["Pd", "4h", 0.1878, 0.6046, 0.5], ["Ga", "2c", 0, 0.5, 0], ["Ga", "4h", 0.1514, 0.8541, 0.5]], "relaxed_in": "r²SCAN", "starting_structure": "a calculated one from the Materials Project", "slab": {"atoms": 80, "thickness_A": 11.3, "surface_cell": {"a": 9.74, "b": 10.59, "gamma": 90.0}}}, "ground_state": {"method": "r²SCAN", "program": "dft", "energy_above_hull_meV_per_atom": 13, "magnetic_order": "none"}, "notes_on_the_results": {"notes": ["The remaining notes are on the crystal's structure and ground state.", "Learned potentials relaxed some other structures of this formula and put them higher, and DFT didn't calculate them, so one may still be lower."]}, "run_times": {"this_property": ["The learned potential PET-OMat, first guess at the structure, which DFT may not use (16 atoms): 11 s on 4 vCPUs (Intel Xeon).", "The learned potential PET-OMat, screening and relaxations of candidate slabs, 3 runs (at most 112 atoms): from 50 s (1 face) to 3.0 min (14 faces) on 16 vCPUs (AMD EPYC), summing to 4.8 min.", "r²SCAN relaxation in a fixed cell, 6 runs (cell with vacuum): from 27 s (16 atoms, 63 k-points, 4 steps) to 4.0 min (80 atoms, 16 k-points, 5 steps) on 16 vCPUs (Intel Xeon), summing to 11 min.", "r²SCAN single point, 11 runs: from 29 s (16 atoms, 140 k-points, cell with vacuum) to 4.4 min (80 atoms, 36 k-points, cell with vacuum) on 16 vCPUs (Intel Xeon), summing to 14 min.", "Together these used 7.9 vCPU-hours.", "These runs were for 6 cuts of its faces together."]}}